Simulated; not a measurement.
{"series": "Ni on B's site in different crystals", "what_changes": "the host, in order of its band gap", "about": "These values are gathered from the members' own records, and the series may have further members that aren't given here. A pair of members is compared in the methods that have both. The methods disagree on it if two put it in opposite orders, each by more than any stated margin, and it's otherwise too close to tell if one is within that margin. Signs are counted likewise. A percentage is null where the mean size is within the margin. Agreement between methods doesn't show that they're right.", "quantities": [{"quantity": "the donor level, at which it stops being positive, in eV below the conduction-band bottom", "methods_and_checks": ["Each member is one guest atom in a supercell at one k-point, corrected for the cell's size, and usually by a larger cell in r²SCAN, which in narrow gaps has four. With VASP its structures were searched for in PBEsol and relaxed in r²SCAN, with rVV10 where that is named. The hybrids HSE06 and DD-RSH-CAM, in our DFT code, start mainly from those and from each other's, and r²SCAN's levels are set against HSE06's band edges, so the three aren't independent. Spin–orbit coupling is left out. Where an element has several sites, members may be on different ones. A value that isn't settled is left out, and the members' own records have further doubts. On 104 measured levels r²SCAN was 14% of the gap off on average, which passed our mark. It missed on 3d metals on a site and in Ge. On 105 measured levels HSE06 was 13% of the gap off on average, which passed our mark. It missed on 3d metals on a site, on interstitials and in Ge. On 98 measured levels DD-RSH-CAM was 16% of the gap off on average, which passed our mark. It missed on 3d metals on a site, on interstitials, in Ge, on single acceptors, on interstitial hydrogen and on 3d metals. The tests of the method as it's run here weren't blind: the calculation, and our rules for which values count, were refined after results on those cases had been seen, though nothing was fitted to them. In earlier blind tests against measurement, all three passed our mark on hydrogen and missed it on single donors, and r²SCAN passed it on 3d metals and missed it on single acceptors. A level in the gap is never negative, so the tally of signs says nothing here."], "members": [{"member": "BAs (F-43m)", "note": "None was found in HSE06 and DD-RSH-CAM. It was also given starting structures that our other runs suggested, which other members may have lacked.", "r²SCAN": 1.49}, {"member": "BP (F-43m)", "r²SCAN": 1.43, "HSE06": 1.63, "DD-RSH-CAM": 1.52}, {"member": "Al7BN8 (Cm)", "note": "None was found in HSE06. It isn't settled in DD-RSH-CAM.", "r²SCAN": 4.53}, {"member": "BN (P6_3/mmc)", "r²SCAN+rVV10": 4.47, "HSE06": 4.94, "DD-RSH-CAM": 5.44}, {"member": "BN (F-43m)", "r²SCAN": 4.97, "HSE06": 5.63, "DD-RSH-CAM": 6.37}], "agreement": {"margin": 0.05, "all methods": {"on_each_member's_sign": {"agree": 3, "disagree": 0}, "on_each_pair's_order": {"agree": 3, "disagree": 0}}, "HSE06 against r²SCAN": {"on_each_member's_sign": {"agree": 2, "disagree": 0}, "on_each_pair's_order": {"agree": 1, "disagree": 0}, "mean_difference": 0.43, "mean_absolute_difference_as_percent_of_the_mean_size": 13.4, "mean_absolute_difference_in_changes_between_members_as_percent_of_their_mean_size": 13.0}, "DD-RSH-CAM against r²SCAN": {"on_each_member's_sign": {"agree": 2, "disagree": 0}, "on_each_pair's_order": {"agree": 1, "disagree": 0}, "mean_difference": 0.745, "mean_absolute_difference_as_percent_of_the_mean_size": 23.3, "mean_absolute_difference_in_changes_between_members_as_percent_of_their_mean_size": 37.0}}}, {"quantity": "the acceptor level, at which it turns negative, in eV above the valence-band top", "methods_and_checks": ["Each member is one guest atom in a supercell at one k-point, corrected for the cell's size, and usually by a larger cell in r²SCAN, which in narrow gaps has four. With VASP its structures were searched for in PBEsol and relaxed in r²SCAN, with rVV10 where that is named. The hybrids HSE06 and DD-RSH-CAM, in our DFT code, start mainly from those and from each other's, and r²SCAN's levels are set against HSE06's band edges, so the three aren't independent. Spin–orbit coupling is left out. Where an element has several sites, members may be on different ones. A value that isn't settled is left out, and the members' own records have further doubts. On 104 measured levels r²SCAN was 14% of the gap off on average, which passed our mark. It missed on 3d metals on a site and in Ge. On 105 measured levels HSE06 was 13% of the gap off on average, which passed our mark. It missed on 3d metals on a site, on interstitials and in Ge. On 98 measured levels DD-RSH-CAM was 16% of the gap off on average, which passed our mark. It missed on 3d metals on a site, on interstitials, in Ge, on single acceptors, on interstitial hydrogen and on 3d metals. The tests of the method as it's run here weren't blind: the calculation, and our rules for which values count, were refined after results on those cases had been seen, though nothing was fitted to them. In earlier blind tests against measurement, all three passed our mark on hydrogen and missed it on single donors, and r²SCAN passed it on 3d metals and missed it on single acceptors. A level in the gap is never negative, so the tally of signs says nothing here."], "members": [{"member": "BAs (F-43m)", "note": "It was also given starting structures that our other runs suggested, which other members may have lacked.", "r²SCAN": 0.88}, {"member": "BP (F-43m)", "r²SCAN": 1.18, "HSE06": 0.91, "DD-RSH-CAM": 0.76}, {"member": "Al7BN8 (Cm)", "r²SCAN": 2.11, "HSE06": 1.61, "DD-RSH-CAM": 1.7}, {"member": "BN (P6_3/mmc)", "r²SCAN+rVV10": 2.73, "HSE06": 2.49, "DD-RSH-CAM": 2.85}, {"member": "BN (F-43m)", "r²SCAN": 3.15, "HSE06": 2.74, "DD-RSH-CAM": 2.96}]}, {"quantity": "formation energy from the elements at 0 K, with the Fermi level in mid-gap, in eV", "methods_and_checks": ["The guest comes from its element at 0 K, and any atom that it replaces returns to its own, so no compound limits their chemical potentials. The Fermi level is in the middle of HSE06's gap, and each method has its own lowest charge there. The elements have r²SCAN's structures and magnetic orders in each method, but for weak moments and moves worth under 0.05 eV, and any change that r²SCAN found in a larger supercell is added in each. Unless it's noted otherwise, the r²SCAN and rev-vdW-DF2 values are VASP's, shifted by our DFT code's difference from it on single points in r²SCAN. The HSE06 value comes from the same code and supercells as its levels, with no dispersion forces. The rev-vdW-DF2 value comes from single points in VASP on r²SCAN's structures and spins, at each charge within 0.5 eV of the lowest in r²SCAN. HSE06's and rev-vdW-DF2's formation energies haven't been checked against measurements."], "members": [{"member": "BAs (F-43m)", "note": "The charge in mid-gap is −1 in r²SCAN, −1 in HSE06, 0 in rev-vdW-DF2. HSE06's value rests on elemental Ni, and a hybrid is poorly suited to a magnetic metal. It was also given starting structures that our other runs suggested, which other members may have lacked.", "r²SCAN": 1.95, "HSE06": 1.76, "rev-vdW-DF2": 1.98}, {"member": "BP (F-43m)", "note": "The charge in mid-gap is 0 in r²SCAN, −1 in HSE06, 0 in rev-vdW-DF2. HSE06's value rests on elemental Ni, and a hybrid is poorly suited to a magnetic metal.", "r²SCAN": 2.72, "HSE06": 2.82, "rev-vdW-DF2": 2.71}, {"member": "Al7BN8 (Cm)", "note": "HSE06's value rests on elemental Ni, and a hybrid is poorly suited to a magnetic metal.", "r²SCAN": 1.62, "HSE06": 0.82, "rev-vdW-DF2": 2.48}, {"member": "BN (P6_3/mmc)", "note": "HSE06's value rests on elemental Ni, and a hybrid is poorly suited to a magnetic metal.", "r²SCAN+rVV10": 6.83, "HSE06": 6.33, "rev-vdW-DF2": 7.06}, {"member": "BN (F-43m)", "note": "The charge in mid-gap is 0 in r²SCAN, −1 in HSE06, 0 in rev-vdW-DF2. HSE06's value rests on elemental Ni, and a hybrid is poorly suited to a magnetic metal.", "r²SCAN": 6.89, "HSE06": 6.49, "rev-vdW-DF2": 7.35}], "agreement": {"margin": 0.1, "all methods": {"on_each_member's_sign": {"agree": 5, "disagree": 0}, "on_each_pair's_order": {"agree": 9, "disagree": 1}}, "rev-vdW-DF2 against HSE06": {"on_each_member's_sign": {"agree": 5, "disagree": 0}, "on_each_pair's_order": {"agree": 9, "disagree": 1}, "mean_difference": 0.672, "mean_absolute_difference_as_percent_of_the_mean_size": 19.6, "mean_absolute_difference_in_changes_between_members_as_percent_of_their_mean_size": 26.3}, "r²SCAN against HSE06": {"on_each_member's_sign": {"agree": 4, "disagree": 0}, "on_each_pair's_order": {"agree": 6, "disagree": 0}, "mean_difference": 0.323, "mean_absolute_difference_as_percent_of_the_mean_size": 12.5, "mean_absolute_difference_in_changes_between_members_as_percent_of_their_mean_size": 16.1}}}]}